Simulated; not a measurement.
{"formula": "Ce3Rh3Si2", "space_group": "Pnma", "property": "electric field gradients and quadrupole couplings", "method": {"name": "r²SCAN", "program": "dft", "known_error": "In our tests on 74 crystals, none a known magnet or with a U, 83 quadrupole couplings lay typically 10% from the measured ones, but small ones can be far off, and in four salts with nearly degenerate d orbitals Fe's Mössbauer splittings were mostly 1.6 to 3 times too large."}, "notes": ["The gradients are for atoms at rest. Vzz is the tensor's principal value of largest size. A site's number counts its element's sites in the structure's order.", "Spin–orbit coupling is left out, which can move the gradients at and beside Ce. In our tests it moved some heavy elements' by next to nothing, and Bi's in Bi₂Se₃ by over half.", "The remaining notes are on the crystal's structure and ground state.", "r²SCAN leaves the 4f electron of trivalent Ce at the Fermi level, which can make an insulator a metal. A partly filled 4f shell has several states in r²SCAN, and a calculation can end in one that is up to 0.1 eV per atom above the lowest.", "r²SCAN can give a metal moments that are too large, or that the real one lacks, and can choose the wrong order."], "caution": "Some of these results are doubtful; see the notes after them.", "values": {"sites": {"Ce1": {"Vzz_1e21_V_per_m2": null}, "Ce2": {"Vzz_1e21_V_per_m2": null}, "Rh1": {"Vzz_1e21_V_per_m2": 15.9, "asymmetry": 0.87, "Vzz_axis": "at 90° to its shortest bond (to Si)"}, "Rh2": {"Vzz_1e21_V_per_m2": 11.0, "asymmetry": 0.49, "Vzz_axis": "at 83° to its shortest bond (to Si)"}, "Si": {"Vzz_1e21_V_per_m2": -1.75, "asymmetry": 0.95}}}, "structure": {"cell": {"a": 7.737, "b": 14.867, "c": 5.724}, "sites": [["Ce", "4c", 0.1609, 0.25, 0.1161], ["Ce", "8d", 0.0276, 0.1078, 0.6468], ["Rh", "4c", 0.3157, 0.25, 0.5602], ["Rh", "8d", 0.1595, 0.037, 0.0984], ["Si", "8d", 0.1283, 0.5974, 0.857]], "relaxed_in": "r²SCAN", "starting_structure": "a calculated one from the Materials Project"}, "ground_state": {"method": "r²SCAN", "program": "dft", "energy_above_hull_meV_per_atom": 10, "magnetic_order": "ferromagnetic", "kind_of_order_is_decided_in_this_method": false}, "notes_on_the_results": {"notes": ["In 10²¹ V/m², Vzz comes out as +16.2 (asymmetry 0.63) at Ce1 and +11.5 (asymmetry 0.79) at Ce2. That isn't given as a value, since the f shell may be partly filled, and this calculation can't be relied on for which of its orbitals are filled.", "At Rh2, a coarser mesh of k-points changes the gradient by 5%.", "At Si, a coarser mesh of k-points may change the gradient by up to a quarter, or by 0.04 × 10²¹ V/m² where it is small.", "The gradients are those of the magnetic state, whose order, uneven filling of the orbitals or slight distortion can give a site a gradient or an asymmetry that the structure's symmetry forbids. Where it makes a site's atoms differ, the largest is given. Vzz runs from +10.3 to +11.0 at Rh2, from +12.2 to +16.2 at Ce1 and from −1.75 to +1.71 at Si.", "Where the asymmetry is near 1, Vzz's sign and axis say little.", "The remaining notes are on the crystal's structure and ground state.", "The magnetic order is undecided, since the lowest states are too close to rank with confidence.", "A distortion to a lower symmetry shifts atoms by up to 0.02 Å, which is averaged out in the structure that is given."]}, "run_times": {"this_property": ["r²SCAN single point with electric field gradients, with its SCF unconverged, 8 runs (32 atoms, spin-polarised): from 20 min (80 k-points) to 60 min (168 k-points) on 16 vCPUs, summing to 4.6 h.", "r²SCAN single point with electric field gradients, 4 runs (32 atoms, spin-polarised): from 99 min (80 k-points) to 4.4 h (168 k-points) on 32 vCPUs (Intel Xeon), summing to 9.5 h.", "r²SCAN single point, with its SCF unconverged (32 atoms, 140 k-points, spin-polarised): 42 min on 16 vCPUs (Intel Xeon).", "r²SCAN single point (32 atoms, 140 k-points, spin-polarised): 94 min on 32 vCPUs (Intel Xeon).", "Together these used 438 vCPU-hours."]}}